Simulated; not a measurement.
{"material": "amorphous SiO₂/largely crystalline HfO₂ with an oxide layer of 50% Al and 50% Sc", "family": "dipole layers between amorphous silica and largely crystalline hafnia", "design": {"dopant": "Sc", "codopant": "Al", "share": 50}, "added_cations_1e14_per_cm2": {"Al": 3.63, "Sc": 3.63}, "method": "Learned potentials made this structure. NEP89 quenched the two films, and PET-MAD relaxed them, and then, with every mass set to 25 u, melted the middle of the stack at 5000 K, held it at 3200 K for 4.5 ps, cooled it to 1400 K in 9 ps and then to 100 K, and relaxed it. r²SCAN at 500 eV (PAW, Γ point, dipole correction) then relaxed it for up to 12 steps, towards 0.12 eV/Å. Atoms tagged 0 stayed where the potentials put them, and those tagged 2 moved as one body. The undoped stacks' and crystalline oxides' values were calculated beforehand in the DFT code, with the same PAW files. A threshold shift is the vacuum step of a blank, which is the same stack with a layer of HfO₂, less this stack's.", "check_against_measurements": "This method missed its check: for six elements, differences between mean shifts were 0.32 V off, where 0.25 was allowed and predicting no change gives 0.44. That supports a large change's direction, and not its size. The other quantities are unchecked. Measured with Al alone, in other stacks: +40 mV for each 10¹⁴/cm² (Suarez-Segovia et al., IEEE Electron Device Letters), and +0.12 V for 0.56 nm of its oxide (Zheng et al., IEEE Transactions on Electron Devices, 2022). Measured with Sc alone, in other stacks: −0.05 V for a whole film of its oxide, with fixed charge taken out (Adachi et al., ECS Transactions 11(4), 157, 2007).", "limits": "There is no silicon channel, gate metal or fixed charge, and the layer was put at the interface by hand. The potentials have no explicit long-range electrostatics. PET-MAD's energies favour large dipoles more than r²SCAN's do, so it probably exaggerates differences between layers. The slab's free faces can set its gap. The melt's height is fixed by an assumed volume for each oxide, which the added thickness mostly repeats.", "note": "This is one small glass. Its step scatters from glass to glass by 0.6 to 1.2 V, depending on the layer, so only the mean of many is a prediction. A state's shares are as the DFT code divides it among the atoms, and another division would give other shares.", "zero_of_the_shifts": "The blank only adds HfO₂ to HfO₂, which should shift nothing, yet its vacuum step lies 0.26 ± 0.05 V from that of the stack with no layer, for an unknown cause. So the zero of these shifts is unsure by about that much, and those from the blank were mostly more negative than the measured ones. This layer's mean shift is negative from the blank and positive from the stack with no layer, so the calculation doesn't show which way it moves a threshold.", "threshold_shift_of_all_cells_V": {"mean": -0.108, "standard_error": 0.071, "cells": 127, "mean_from_the_stack_with_no_layer": 0.156}, "r2SCAN": {"vacuum_step_hafnia_less_silica_eV": -0.447, "slab_gap_eV": 4.071, "highest_filled_state_shares": {"O": 0.95, "Si": 0.0, "Hf": 0.04, "Al": 0.0, "Sc": 0.0}, "lowest_empty_state_shares": {"O": 0.62, "Si": 0.32, "Hf": 0.02, "Al": 0.03, "Sc": 0.01}, "threshold_shift_V": -1.078, "largest_force_left_eV_per_angstrom": 0.098, "dopants": {"Al": {"effective_coordination_number": 3.82, "oxygen_bond_angstrom": 1.774, "share_of_its_oxygens_on_Si": 0.47, "share_of_its_oxygens_on_Hf": 0.47}, "Sc": {"effective_coordination_number": 5.3, "oxygen_bond_angstrom": 2.084, "share_of_its_oxygens_on_Si": 0.26, "share_of_its_oxygens_on_Hf": 0.89}}, "Si_O_Si_bridges": 42, "oxygens_on_one_Si": 12, "O_O_bonds": 0}, "structure_from_the_learned_potentials": {"cell_angstrom": [10.5, 10.5, 29.0], "elements": "O Si Si O O O Si O O O O Si O Si Si O Si Si O O O Si Si O O O O O O O O O Si O O O Si Si O O O Si O O O O Si O Si O Si O O O O Si O O Si Si O O Si Si O O Si O Si O O O Hf O O Hf O O Hf O O O Hf Hf Hf O O Hf O O Hf O O Hf O O O Hf O O O O O O Hf Hf O O O O O O O O O O O Hf Hf O O O O O O Hf Hf O O Hf O O Hf Hf Hf O O O O Hf O Hf Hf Hf O Al Sc O Sc O O O Al O O O Al O O Sc O Al O Sc", "tags": "11011110011110101111101110110111100101000000001100000110011111001001000012212211222112212211122211111112211121121222122111212212221122222111122111111111111111111111", "positions_angstrom": [[1.52, 2.516, 9.731], [2.008, 8.326, 9.579], [0.545, 3.571, 9.07], [2.941, 1.13, 11.5], [0.852, 5.773, 11.436], [9.967, 3.963, 10.456], [6.581, 3.21, 11.668], [4.433, 6.752, 5.483], [5.133, 9.379, 5.979], [7.869, 9.452, 10.457], [4.855, 5.527, 9.696], [1.315, 7.309, 12.052], [0.064, 2.491, 12.628], [8.955, 9.348, 7.119], [5.301, 3.112, 14.574], [5.259, 4.156, 5.539], [9.604, 6.707, 13.905], [7.866, 9.364, 14.419], [5.233, 10.248, 10.806], [3.167, 3.794, 11.158], [0.428, 7.54, 13.349], [8.358, 6.497, 8.373], [3.626, 10.172, 11.349], [9.053, 5.864, 12.525], [5.634, 7.892, 12.357], [4.256, 7.725, 7.92], [9.065, 6.385, 9.883], [2.333, 4.801, 13.811], [6.817, 6.023, 8.297], [4.089, 1.881, 9.32], [8.521, 7.841, 14.308], [4.724, 4.417, 15.379], [5.581, 1.074, 9.602], [9.848, 2.943, 8.095], [9.446, 10.3, 8.333], [5.716, 2.06, 11.042], [4.066, 5.213, 5.917], [3.023, 2.356, 10.439], [5.896, 3.523, 7.949], [5.955, 1.586, 6.024], [10.474, 4.151, 5.806], [6.244, 3.152, 6.403], [1.408, 8.662, 8.156], [2.59, 8.597, 5.916], [10.284, 9.016, 6.194], [8.441, 7.936, 7.693], [9.717, 5.556, 11.098], [9.55, 1.167, 10.505], [6.064, 0.06, 6.637], [7.864, 3.404, 6.217], [1.165, 8.214, 6.623], [2.559, 4.74, 5.469], [1.379, 4.453, 7.972], [7.258, 1.227, 9.342], [3.388, 9.371, 12.706], [1.242, 4.994, 6.421], [0.971, 6.608, 6.452], [2.548, 6.769, 9.524], [9.56, 2.464, 11.422], [8.491, 0.215, 9.649], [5.904, 3.621, 13.11], [6.893, 4.271, 10.407], [9.262, 3.897, 6.881], [3.867, 6.323, 8.71], [3.046, 9.435, 10.019], [5.434, 0.229, 8.137], [4.122, 8.143, 6.322], [0.954, 8.287, 10.84], [6.134, 4.733, 9.01], [9.126, 5.378, 7.523], [7.634, 10.082, 6.48], [3.843, 5.244, 7.516], [3.001, 5.322, 15.526], [5.623, 7.753, 21.714], [5.622, 10.476, 21.521], [10.273, 4.449, 16.678], [9.122, 7.752, 21.713], [7.374, 5.266, 23.475], [0.362, 7.876, 18.064], [7.402, 1.152, 19.953], [9.125, 10.476, 21.521], [0.372, 2.826, 23.525], [9.122, 3.974, 23.102], [9.296, 5.281, 19.408], [7.574, 2.45, 17.3], [3.871, 5.267, 23.476], [9.12, 2.502, 21.713], [2.448, 1.744, 15.868], [3.872, 8.075, 23.528], [7.372, 2.825, 23.531], [8.974, 10.435, 19.345], [0.25, 1.206, 19.942], [3.644, 7.308, 14.933], [9.124, 9.223, 23.104], [0.373, 8.075, 23.527], [0.373, 0.017, 23.478], [2.439, 8.824, 18.561], [2.226, 5.376, 19.282], [6.461, 2.34, 15.487], [6.283, 0.924, 17.714], [7.445, 6.082, 19.867], [9.637, 6.276, 17.645], [2.259, 6.347, 17.351], [0.371, 5.267, 23.476], [2.123, 3.973, 23.102], [3.147, 8.554, 16.687], [3.941, 6.454, 19.868], [3.674, 4.051, 19.081], [7.372, 0.016, 23.478], [7.237, 9.104, 19.27], [9.106, 3.064, 15.778], [9.124, 5.226, 21.518], [0.6, 4.295, 18.669], [2.123, 10.475, 21.521], [5.623, 5.227, 21.52], [5.623, 2.502, 21.715], [7.235, 9.962, 13.084], [5.623, 3.973, 23.102], [7.372, 6.638, 22.002], [6.747, 9.288, 15.622], [6.05, 3.463, 18.53], [0.464, 6.566, 19.852], [2.123, 2.501, 21.713], [0.191, 9.295, 19.47], [3.872, 2.826, 23.528], [3.872, 1.386, 22.004], [5.602, 5.385, 19.252], [7.373, 8.074, 23.53], [2.122, 5.226, 21.519], [2.123, 9.222, 23.103], [8.64, 3.966, 18.088], [5.031, 9.181, 17.558], [0.372, 6.637, 22.001], [5.623, 9.223, 23.104], [0.371, 1.387, 22.003], [2.122, 7.753, 21.711], [3.872, 0.017, 23.479], [3.917, 1.178, 19.73], [10.042, 5.687, 15.045], [1.843, 0.126, 19.35], [6.015, 6.549, 17.682], [7.372, 1.387, 22.004], [3.872, 6.638, 22.002], [6.892, 8.295, 17.47], [0.695, 1.202, 15.042], [4.475, 2.563, 18.641], [10.355, 10.425, 16.432], [9.097, 8.93, 17.525], [5.778, 10.47, 19.431], [1.708, 3.753, 16.176], [1.06, 8.72, 16.367], [3.353, 10.256, 15.733], [6.548, 9.225, 11.659], [9.035, 1.071, 17.662], [8.121, 2.789, 12.108], [2.871, 6.819, 12.258], [2.517, 4.992, 12.147], [8.98, 10.473, 14.861], [3.996, 1.944, 17.115], [5.234, 0.505, 16.083], [4.125, 1.985, 14.521], [4.128, 7.858, 13.209], [1.496, 0.839, 17.493], [9.56, 1.872, 14.252]]}, "structure_after_r2SCAN": {"cell_angstrom": [10.5, 10.5, 29.0], "elements": "O Si Si O O O Si O O O O Si O Si Si O Si Si O O O Si Si O O O O O O O O O Si O O O Si Si O O O Si O O O O Si O Si O Si O O O O Si O O Si Si O O Si Si O O Si O Si O O O Hf O O Hf O O Hf O O O Hf Hf Hf O O Hf O O Hf O O Hf O O O Hf O O O O O O Hf Hf O O O O O O O O O O O Hf Hf O O O O O O Hf Hf O O Hf O O Hf Hf Hf O O O O Hf O Hf Hf Hf O Al Sc O Sc O O O Al O O O Al O O Sc O Al O Sc", "tags": "11011110011110101111101110110111100101000000001100000110011111001001000012212211222112212211122211111112211121121222122111212212221122222111122111111111111111111111", "positions_angstrom": [[1.499, 2.465, 9.679], [2.052, 8.36, 9.561], [0.545, 3.571, 9.07], [2.967, 1.15, 11.453], [0.91, 5.822, 11.401], [10.018, 4.01, 10.403], [6.696, 3.264, 11.578], [4.433, 6.752, 5.483], [5.133, 9.379, 5.979], [7.904, 9.456, 10.373], [4.855, 5.523, 9.698], [1.372, 7.369, 12.002], [0.222, 2.569, 12.468], [8.955, 9.348, 7.119], [5.665, 3.172, 14.466], [5.259, 4.156, 5.539], [9.714, 6.687, 13.835], [8.153, 9.392, 14.261], [5.297, 10.331, 10.784], [3.14, 3.834, 10.999], [0.479, 7.603, 13.285], [8.358, 6.497, 8.373], [3.692, 10.212, 11.305], [9.113, 5.87, 12.472], [5.713, 7.884, 12.145], [4.256, 7.725, 7.92], [9.124, 6.427, 9.848], [2.739, 4.85, 13.677], [6.817, 6.023, 8.297], [4.099, 1.885, 9.278], [8.608, 7.789, 14.274], [5.13, 4.449, 15.326], [5.604, 1.117, 9.576], [9.848, 2.943, 8.095], [9.446, 10.3, 8.333], [5.756, 2.169, 10.959], [4.066, 5.213, 5.917], [3.01, 2.36, 10.37], [5.896, 3.523, 7.949], [5.955, 1.586, 6.024], [10.474, 4.151, 5.806], [6.244, 3.152, 6.403], [1.408, 8.662, 8.156], [2.59, 8.597, 5.916], [10.284, 9.016, 6.194], [8.441, 7.936, 7.693], [9.785, 5.597, 11.051], [9.598, 1.165, 10.462], [6.064, 0.06, 6.637], [7.864, 3.404, 6.217], [1.165, 8.214, 6.623], [2.559, 4.74, 5.469], [1.379, 4.453, 7.972], [7.284, 1.256, 9.301], [3.503, 9.406, 12.66], [1.242, 4.994, 6.421], [0.971, 6.608, 6.452], [2.55, 6.783, 9.505], [9.642, 2.482, 11.342], [8.511, 0.242, 9.618], [6.113, 3.776, 12.999], [6.997, 4.325, 10.34], [9.262, 3.897, 6.881], [3.867, 6.323, 8.71], [3.128, 9.442, 9.981], [5.434, 0.229, 8.137], [4.122, 8.143, 6.322], [0.991, 8.358, 10.808], [6.134, 4.733, 9.01], [9.126, 5.378, 7.523], [7.634, 10.082, 6.48], [3.843, 5.244, 7.516], [3.416, 5.348, 15.396], [6.167, 7.859, 21.456], [6.166, 10.582, 21.262], [10.708, 4.426, 16.497], [9.666, 7.858, 21.454], [7.918, 5.372, 23.217], [0.882, 7.87, 17.832], [7.947, 1.274, 19.674], [9.669, 10.582, 21.263], [0.916, 2.932, 23.267], [9.666, 4.08, 22.844], [9.828, 5.316, 19.195], [8.055, 2.498, 17.141], [4.415, 5.373, 23.217], [9.664, 2.608, 21.454], [2.839, 1.759, 15.645], [4.416, 8.181, 23.269], [7.916, 2.931, 23.272], [9.502, 10.54, 19.125], [0.775, 1.293, 19.67], [4.021, 7.311, 14.779], [9.668, 9.329, 22.846], [0.917, 8.181, 23.269], [0.917, 0.123, 23.22], [2.95, 8.884, 18.356], [2.773, 5.366, 19.086], [6.868, 2.386, 15.296], [6.514, 1.193, 17.629], [7.986, 6.186, 19.593], [10.151, 6.259, 17.425], [2.754, 6.374, 17.172], [0.915, 5.373, 23.217], [2.667, 4.079, 22.844], [3.706, 8.579, 16.544], [4.46, 6.536, 19.606], [4.238, 4.075, 18.868], [7.916, 0.122, 23.22], [7.808, 9.219, 19.017], [9.494, 3.068, 15.609], [9.668, 5.332, 21.26], [1.134, 4.334, 18.466], [2.667, 10.582, 21.262], [6.167, 5.333, 21.261], [6.167, 2.608, 21.457], [7.375, 9.928, 12.983], [6.167, 4.079, 22.844], [7.916, 6.744, 21.744], [7.162, 9.508, 15.554], [6.587, 3.623, 18.247], [0.991, 6.622, 19.614], [2.667, 2.607, 21.454], [0.688, 9.365, 19.164], [4.416, 2.932, 23.27], [4.416, 1.492, 21.745], [6.123, 5.477, 19.007], [7.917, 8.181, 23.271], [2.666, 5.333, 21.261], [2.667, 9.329, 22.845], [9.207, 3.901, 17.962], [5.551, 9.239, 17.468], [0.916, 6.743, 21.743], [6.167, 9.329, 22.846], [0.915, 1.493, 21.744], [2.666, 7.859, 21.453], [4.416, 0.123, 23.22], [4.423, 1.237, 19.486], [10.272, 5.64, 14.877], [2.357, 0.199, 19.092], [6.517, 6.621, 17.414], [7.916, 1.493, 21.746], [4.416, 6.744, 21.743], [7.455, 8.339, 17.268], [1.098, 1.184, 14.794], [5.083, 2.582, 18.354], [10.819, 10.319, 16.148], [9.606, 8.839, 17.185], [6.249, 10.486, 19.208], [2.097, 3.763, 15.949], [1.608, 8.706, 16.148], [3.851, 10.272, 15.565], [6.622, 9.243, 11.57], [9.415, 0.99, 17.338], [8.214, 2.794, 12.0], [2.931, 6.903, 12.164], [2.639, 5.07, 12.022], [9.421, 10.372, 14.529], [4.336, 2.074, 16.888], [5.645, 0.622, 15.915], [4.526, 2.018, 14.332], [4.264, 7.878, 13.071], [1.9, 0.814, 17.218], [9.926, 1.83, 14.132]]}, "run_times": ["melt and quench of 2 cells with the learned potential PET-MAD, 64 runs (164 atoms): 2,060 to 5,225 s each on 4 vCPUs (AMD EPYC, Intel Xeon).", "r²SCAN relaxation, 128 runs (164 atoms): 98 to 963 s each on 16 vCPUs (AMD EPYC, Intel Xeon).", "HSE06 single point, 4 runs (164 atoms): 377 to 1,376 s each on 16 vCPUs (AMD EPYC, Intel Xeon)."]}